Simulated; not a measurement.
{"formula": "C30H32N6NiO4P2S4", "space_group": "P-1", "property": "refractive index and optical absorption", "method": {"name": "r²SCAN+rVV10 by independent particles, moved to HSE06's gap, without excitons, local fields, phonons or spin–orbit coupling", "program": "dft", "known_error": "We have no test on magnets, and in our tests on 54 other crystals with direct gaps over 1.2 eV, it missed the refractive index measured below the gap by 3% on average."}, "notes": ["HSE06 can hold up moments and open a false gap in a compound that is really a metal, as many with one d electron or a mixed valence are.", "The onsets share the error of HSE06's gap. In our tests on 44 magnetic insulators of 3d metals, HSE06 missed the measured gap, mostly an edge of absorption, by 0.7 eV on average, and was usually too wide.", "The remaining notes are on the crystal's structure and ground state.", "Without a U, the gap in r²SCAN+rVV10 of a compound with moments on an open d shell can be several times too narrow.", "r²SCAN+rVV10 can choose the wrong magnetic order, or give one to a crystal that really has none."], "caution": "Some of these results are doubtful; see the notes after them.", "structure": {"cell": {"a": 6.817, "b": 10.503, "c": 12.785, "alpha": 67.28, "beta": 86.05, "gamma": 88.33}, "sites": [["N", "2i", 0.1093, 0.5778, 0.4051], ["N", "2i", 0.1652, 0.1665, 0.8782], ["N", "2i", 0.1987, 0.5058, 0.497], ["H", "2i", 0.0469, 0.5007, 0.8406], ["H", "2i", 0.0729, 0.7626, 0.2188], ["H", "2i", 0.1011, 0.9446, 0.4003], ["H", "2i", 0.0597, 0.2113, 0.4159], ["H", "2i", 0.0986, 0.3603, 0.0516], ["H", "2i", 0.148, 0.4447, 0.2529], ["H", "2i", 0.1965, 0.5507, 0.1076], ["H", "2i", 0.2881, 0.3018, 0.1484], ["H", "2i", 0.2986, 0.809, 0.619], ["H", "2i", 0.3218, 0.659, 0.5847], ["H", "2i", 0.3429, 0.6453, 0.7273], ["H", "2i", 0.3712, 0.7164, 0.191], ["H", "2i", 0.3861, 0.8578, 0.4299], ["H", "2i", 0.4212, 0.1112, 0.9621], ["H", "2i", 0.4565, 0.9831, 0.7491], ["H", "2i", 0.4789, 0.4319, 0.6289], ["Ni", "1a", 0, 0, 0], ["C", "2i", 0.0556, 0.0745, 0.5924], ["C", "2i", 0.0825, 0.2509, 0.7848], ["C", "2i", 0.0882, 0.429, 0.5905], ["C", "2i", 0.1065, 0.4657, 0.1669], ["C", "2i", 0.1369, 0.34, 0.1384], ["C", "2i", 0.1431, 0.1625, 0.4905], ["C", "2i", 0.1674, 0.0075, 0.6865], ["C", "2i", 0.1888, 0.3476, 0.6925], ["C", "2i", 0.346, 0.1863, 0.4809], ["C", "2i", 0.3584, 0.1801, 0.8849], ["C", "2i", 0.373, 0.7098, 0.6381], ["C", "2i", 0.3684, 0.0327, 0.6766], ["C", "2i", 0.3904, 0.3601, 0.6996], ["C", "2i", 0.4582, 0.1222, 0.5747], ["C", "2i", 0.4739, 0.2767, 0.7988], ["P", "2i", 0.0446, 0.8948, 0.8172], ["O", "2i", 0.0091, 0.2316, 0.2167], ["O", "2i", 0.4191, 0.2724, 0.3777], ["S", "2i", 0.2005, 0.0157, 0.1483], ["S", "2i", 0.2173, 0.8373, 0.9476]], "relaxed_in": "r²SCAN+rVV10", "starting_structure": "a measured one from the Crystallography Open Database"}, "values": {"refractive_index_at_long_wavelengths": 1.82, "electronic_permittivity": 3.35, "refractive_index_at_589_nm": 1.9, "refractive_index_at_589_nm_by_polarisation": {"at 21° from b": 1.68, "at 18° from a": 1.94, "at 43° from c": 2.1}, "birefringence_at_long_wavelengths": 0.338, "birefringence_at_589_nm": 0.425, "abbe_number": null, "onset_of_direct_absorption_at_1_per_μm_eV": 2.25, "onset_above_band_gap_eV": 0.57, "onset_of_direct_absorption_at_10_per_μm_eV": 4.27, "direct_absorption_at_589_nm_per_μm": 0, "efficiency_of_an_ideal_solar_cell_0.5_μm_thick_by_direct_absorption_percent": 7.6}, "ground_state": {"method": "r²SCAN+rVV10", "program": "dft", "energy_above_hull_meV_per_atom": 262, "magnetic_order": "ferromagnetic", "kind_of_order_is_decided_in_this_method": false}, "notes_on_the_results": {"notes": ["Every transition is moved up by 1.08 eV, which makes the least direct gap 1.68 eV, as in HSE06. That is also its band gap.", "The transition across r²SCAN+rVV10's least direct gap, at Γ, is forbidden or nearly so: its Kane energy 2|p|²/m is under 0.01 eV. The first transition at that point whose mean Kane energy is 1 eV or more lies 2.59 eV higher.", "Direct absorption that is under 1 per μm, but can still matter in a thick piece, begins at the least direct gap of 1.68 eV.", "Some polarisation reaches 1 per μm at 2.22 eV, and each has done so by 2.89 eV. But they don't all reach it at once until 3.96 eV.", "Up to 9 eV, the mean ε₂, smoothed by 0.1 eV, has 5 peaks, of which the lowest in energy and the most prominent are 0.63 at 3.3 eV, 2.8 at 4.4 eV, 2.8 at 5.4 eV and 3.2 at 6.6 eV.", "The mean index rises by 0.0554 from 656 to 486 nm, for an Abbe number of 16.3, which doesn't count, since the crystal absorbs at or near those wavelengths.", "The mean indices, the absorption, its onsets and the efficiency are from n and k averaged over the three principal polarisations, whose permittivities are the eigenvalues of the complex tensor. The electronic permittivity is the mean of those eigenvalues in the static limit, and so needn't be the mean index squared.", "Sunlight (AM1.5G) offers 23.1 mA/cm² above the band gap of 1.68 eV, of which a film 500 nm thick on a mirror, with no reflection at its front, absorbs 6.2. With only the radiative loss of a perfect absorber with that gap, a film's efficiency would be 7.6%. That is as uncertain as the absorption near the edge.", "The shift exceeds the gap that it corrects, so the strength of the absorption near the edge is uncertain. Where that absorption is strong, the index is uncertain too, even at long wavelengths. In a magnet one shift for all transitions is crude, and those within an ion's own shell, which colour many such crystals, are missing. Local fields would lower the index and the absorption most for light polarised perpendicular to its chains.", "The remaining notes are on the crystal's structure and ground state.", "The magnetic order is undecided, since the lowest states are too close to rank with confidence.", "The gap depends on the order: in r²SCAN+rVV10 and on the same k-points, another state, with opposed spins and no net moment, has a gap that is 0.05 eV wider."]}, "run_times": {"this_property": ["HSE06 single point with band energies (79 atoms, 12 k-points, bands at 6 k-points, spin-polarised): 79 s on 32 vCPUs (AMD EPYC).", "r²SCAN+rVV10 single point with independent-particle optics (79 atoms, 54 k-points, 333 bands, k·p interpolation between the k-points, spin-polarised): 3.7 min on 16 vCPUs (AMD EPYC).", "r²SCAN+rVV10 single point with independent-particle optics (79 atoms, 54 k-points, 1 k-point for the optics, 100 empty bands, spin-polarised): 4.3 min on 16 vCPUs (AMD EPYC).", "Together these used 2.8 vCPU-hours."]}}